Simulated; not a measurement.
{"formula": "Cs3GaAs2", "space_group": "P2_1/c", "property": "relaxed structure and formation energy", "method": {"name": "r²SCAN+rVV10", "program": "dft"}, "notes": ["A learned potential took the relaxation's first steps, and DFT finished it. No distortion of lower symmetry was looked for, except any that an order of spins or orbitals brings, so the crystal may be unstable against one.", "The hull is built from a list of measured and predicted phases of these elements, in the same method. Most of those were relaxed by a learned potential and then loosely by DFT, which in a few left the potential's cell as it was.", "A label such as Cs1 counts that element's sites, in the structure's order.", "The formation energy is relative to bcc Cs, α-Ga and grey As.", "Our list of phases has no other structure of this formula, so none was compared.", "The gap in r²SCAN+rVV10 is typically 20 to 30% too narrow, by our tests."], "values": {"formation_energy_eV_per_atom": -0.655, "energy_above_hull_meV_per_atom": 0, "cohesive_energy_eV_per_atom": 2.57, "band_gap_eV": 1.15, "gap_is_direct": false, "least_direct_gap_eV": 1.17, "density_g_per_cm3": 4.35, "volume_Å3_per_atom": 39.32, "magnetic_order": "none", "dimensions_of_bonding": 3, "is_polar": false, "nearest_neighbours_Å": {"Ga–As": 2.32, "Cs–As": 3.51, "Cs–Ga": 3.56}, "neighbours": {"Cs1": "4 As at 3.54 to 3.73 Å [CsAs₄, with angles of 73 to 140°]", "Cs2": "5 As at 3.63 to 4.11 Å, 2 Ga at 3.74 and 3.87 Å and 3 Cs (1 at 3.89, 1 at 3.99 and 1 at 4.13 Å) [1 more As at 4.43 Å]", "Cs3": "3 Ga (1 at 3.56, 1 at 3.90 and 1 at 4.15 Å), 5 As at 3.70 to 4.22 Å and 4 Cs at 3.92 to 4.24 Å [1 more As at 4.56 Å]", "Cs4": "5 As at 3.51 to 4.14 Å, 1 Ga at 3.76 Å and 5 Cs at 3.99 to 4.25 Å", "Cs5": "4 As at 3.56 to 3.75 Å, 1 Ga at 3.85 Å and 6 Cs at 3.89 to 4.24 Å", "Cs6": "6 As at 3.72 to 4.23 Å, 2 Ga at 3.73 and 3.87 Å and 5 Cs at 3.89 to 4.24 Å", "Ga1": "3 As (1 at 2.32, 1 at 2.44 and 1 at 2.45 Å), 1 Ga at 3.09 Å and 6 Cs at 3.56 to 4.18 Å [GaAs₃ trigonal plane]", "Ga2": "3 As (1 at 2.34, 1 at 2.45 and 1 at 2.47 Å), 1 Ga at 3.10 Å and 5 Cs at 3.74 to 3.90 Å [GaAs₃ trigonal plane]", "As1 and As4": "2 Ga at 2.44 to 2.47 Å (78° apart) and 7 Cs at 3.54 to 4.23 Å", "As2": "1 Ga at 2.32 Å and 7 Cs at 3.51 to 3.87 Å", "As3": "1 Ga at 2.34 Å and 8 Cs at 3.58 to 4.19 Å"}, "lowest_mixture_of_other_formulas": [{"formula": "Cs6GaAs3", "space_group": "P2_1/m", "share_of_atoms": 0.526, "formation_energy_eV_per_atom": -0.618, "structure_is_by_analogy": true}, {"formula": "Cs2GaAs2", "space_group": "Pnma", "share_of_atoms": 0.439, "formation_energy_eV_per_atom": -0.662, "structure_is_by_analogy": true}, {"formula": "CsGa3", "space_group": "I-4m2", "share_of_atoms": 0.035, "formation_energy_eV_per_atom": -0.247, "structure_is_from": "the Materials Project"}], "energy_above_that_mixture_meV_per_atom": -30}, "measured": ["Measured at an unlisted temperature: a = 11.371 Å, b = 8.857 Å, c = 19.460 Å and β = 99.22° (Somer et al., Zeitschrift für Kristallographie 192, 273, 1990; COD 8104458). The relaxed volume is 2.5% smaller. In the measured cell, the relaxed fractional coordinates put every atom within 0.04 Å of its measured place.", "Measured: volume 40.30 Å³/atom (diffraction)."], "structure": {"cell": {"a": 11.248, "b": 8.791, "c": 19.309, "beta": 98.74}, "sites": [["Cs", "4e", 0.0789, 0.0425, 0.2441], ["Cs", "4e", 0.1561, 0.5188, 0.9694], ["Cs", "4e", 0.2608, 0.0837, 0.9246], ["Cs", "4e", 0.293, 0.1249, 0.6609], ["Cs", "4e", 0.3568, 0.7369, 0.2919], ["Cs", "4e", 0.3775, 0.5705, 0.613], ["Ga", "4e", 0.0476, 0.62, 0.5557], ["Ga", "4e", 0.4622, 0.0552, 0.4237], ["As", "4e", 0.0433, 0.1573, 0.0664], ["As", "4e", 0.1072, 0.6978, 0.1407], ["As", "4e", 0.3993, 0.141, 0.309], ["As", "4e", 0.491, 0.7064, 0.9691]], "relaxed_in": "r²SCAN+rVV10", "before_relaxation": {"source": "a measured one from the Crystallography Open Database", "space_group": "P2_1/c", "cell": {"a": 11.371, "b": 8.857, "c": 19.46, "beta": 99.22}, "sites": [["Cs", "4e", 0.079, 0.0464, 0.2435], ["Cs", "4e", 0.1548, 0.5223, 0.969], ["Cs", "4e", 0.2607, 0.0859, 0.9235], ["Cs", "4e", 0.2927, 0.1225, 0.6606], ["Cs", "4e", 0.3576, 0.7395, 0.2915], ["Cs", "4e", 0.3763, 0.5713, 0.6119], ["Ga", "4e", 0.0463, 0.6196, 0.556], ["Ga", "4e", 0.4617, 0.0556, 0.4239], ["As", "4e", 0.0455, 0.1565, 0.0656], ["As", "4e", 0.1054, 0.7001, 0.1415], ["As", "4e", 0.3993, 0.1427, 0.3094], ["As", "4e", 0.4915, 0.7051, 0.9685]]}}, "notes_on_the_results": {"notes": ["Through its 3 As, each Ga shares an edge with 1 Ga. That count leaves out Cs.", "The relaxed crystal is itself among the listed phases, one from the Materials Project, and the Materials Project or the COD lists a sample in its space group.", "No moments survive from a start with parallel spins.", "The band gap is indirect, from the zone-boundary point k = (0.5, 0, 0) to Γ. At their nearest, the two edges' k-points lie 0.28 Å⁻¹ apart. The least direct gap lies at Γ. Here k is in the reciprocal axes of the conventional cell."], "on_the_method": {"known_error": "On compounds with a large volume per atom in our tests, it missed measured formation enthalpies by 0.06 eV per atom and volumes by 1.7% on average. Its competing phases and elements may have used any of our builds. Put on one zero, their energies agreed within 0.13 meV per atom in nine of ten, but about one magnetic run in fifty ended in another state."}}, "run_times": {"relaxation_and_ground_state": ["The learned potential PET-MAD, first guess at the structure, which DFT may not use (48 atoms): 15 s on 4 vCPUs (AMD EPYC).", "r²SCAN+rVV10 single point (48 atoms, 9 k-points, spin-polarised): 22 s on 16 vCPUs (AMD EPYC).", "r²SCAN+rVV10 relaxation, 2 runs (48 atoms): 54 s (9 k-points, 6 steps) and 66 s (24 k-points, 2 steps) on 16 vCPUs (Intel Xeon).", "r²SCAN+rVV10 single point with band energies, 2 runs (48 atoms, 9 k-points, bands at 27 k-points): 33 to 38 s each on 16 vCPUs (AMD EPYC).", "Together these used 58 vCPU-minutes."]}}